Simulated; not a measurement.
{"fragment": "CH2CHCH", "formula": "C3H4", "face": "hexagonal MoSi₂(10-11)", "about": "Part of a network of reactions for the thermal atomic layer deposition of MoSi2 on itself. The slab was cut from the crystal at rev-vdW-DF2's lattice (a = 4.612, c = 6.600 Å), and is 6.8 Å thick, with its lowest 45% of atoms held and Si outermost. In rev-vdW-DF2 it had the lowest surface energy, by only 0.7%, of 24 endings of 6 low-index faces that aren't polar, each in its smallest cell, at chemical potentials midway between those of the film's equilibria with its two neighbouring solids. In rev-vdW-DF2's tests of this slab with Cl, CO and an adatom, a finer k-mesh than the energies' moved an energy of adsorption by up to 0.02 eV (1.5%), a wider cell (where the site was the same) by 0.02 eV (1.3%), and more held layers by 0.03 eV (2.0%), where the percentages are of those energies' mean size. The solid MoSi2 of a cycle's reactions is the usual form, against which this one's static energy is +0.028 eV an atom in rev-vdW-DF2. The film is taken to be this form of the crystal, though it may grow in another, or be amorphous.", "method": "Plane-wave PAW DFT. rev-vdW-DF2 made the structures and vibrations, from starts that learned potentials proposed, and r²SCAN+rVV10, optB88-vdW and RPBE are single points on those structures. optB88-vdW is close kin to rev-vdW-DF2, so their agreement shows little, and RPBE has no dispersion, so it binds large fragments too weakly. A star marks what is adsorbed. Each fragment is alone in its cell on a clean face, where a film that grows is crowded and rough. Energies are electronic, with no zero-point energy unless they say so. The slab is Mo18Si42, with its lowest 27 atoms held, in a cell of 1.07 nm² by 22.5 Å, with a dipole correction. Its k-mesh is 2×2 shifted for structures and 3×3 for energies, which are extrapolated from a Gaussian smearing of 0.2 eV. Each energy had a search for lower electronic states. rev-vdW-DF2's also tested for a magnet, and the other methods have spin only where it found one. Free molecules and solids were relaxed in rev-vdW-DF2 too, in cells and meshes of their own, and each method has one cutoff for them and the slab. Atoms count as bonded within 1.22 times the sum of their covalent radii plus 0.1 Å, and hollows of different stacking aren't told apart. Wavenumbers are with the slab held still, so by the reduced mass the stretch of a bond to one of its atoms is too low, by up to about half where that atom is much the lighter.", "search": "The learned potential PET-MAD relaxed 112 starts, which were made by docking it at random sites. It then tried 64 changes to the lowest. Another learned potential relaxed 144 more starts. DFT relaxed 5 of the proposed structures.", "known_errors": ["Against 9 binding energies of H, O and small molecules on Ru, Rh and Ir, derived from measurements, the mean absolute error was 0.33 eV (29% of the mean size) in rev-vdW-DF2, 0.49 (43%) in r²SCAN+rVV10, 0.33 (29%) in optB88-vdW and 0.29 (25%) in RPBE. In rev-vdW-DF2, all of them were too strong. RPBE's error is mostly that of NH₃ and two alkanes, which it binds too weakly or not at all. In rev-vdW-DF2, 7 differences between them of over 0.2 eV (0.61 on average) were 25% off, and 100% had the right sign. So rev-vdW-DF2 missed our pass mark (0.2 eV and 25%, with differences under 50% off and 85% right in sign). Trends between faces are barely tested. No measured case had a halogen, a precursor or a large ligand, or was on Mo or a compound.", "A random 75 early fragments were searched again, about three times as hard and from another seed. In rev-vdW-DF2 that found a state over 0.1 eV lower (3% of a mean formation energy) in 6 of them, by at most 0.8 eV. The larger ones among them had had about 50 to 65 starts on PET-MAD, where later ones have 112."], "first_starts_that_became_something_else_on_PET-MAD": {"CH2CCH* + H*": 3, "cyclo[CH2CHCH]*": 3}, "formation_energy_eV": {"reaction": "3 CH4(g) → CH2CHCH* + 4 H2(g)", "rev-vdW-DF2": 2.43, "r²SCAN+rVV10": 2.62, "optB88-vdW": 2.39, "RPBE": 3.54, "range": "1.15 eV, 42% of their mean size (0.23 eV without RPBE)", "signs": "agree"}, "in_rev-vdW-DF2": {"bonded": "C to 1 Mo and 1 Si; C to 1 Si", "bonds_to_the_slab_Å": {"C1–Si(s)": [1.88], "C1–Mo(s)": [2.59], "C5–Si(s)": [1.95]}, "own_bonds_Å": {"C1–H2": 1.1, "C1–C3": 1.37, "C3–H4": 1.1, "C3–C5": 1.49, "C5–H6": 1.1, "C5–H7": 1.11}, "bader_charge_e": -1.29, "bader_charges_e": {"C1": -0.83, "H2": 0.05, "C3": -0.03, "H4": 0.04, "C5": -0.6, "H6": 0.03, "H7": 0.05}, "work_function_eV": {"clean": 5.07, "with_it": 4.56}, "d_band_centre_of_the_bonded_atoms_when_clean_eV": -0.1, "largest_move_of_a_slab_atom_Å": 0.62, "poses_and_their_eV_above_it_on_the_structures_mesh": [["C to 1 Mo and 1 Si; C to 1 Si", 0.0], ["C to 1 Mo and 1 Si; C to 1 Si (×2)", 0.18], ["C to 1 Mo and 1 Si; C to 1 Mo; C to 1 Si", 0.3], ["C to 1 Si (×2)", 0.4], ["C to 2 Si; C to 1 Si (×2)", 0.59]], "structure_Å": "C1 0.00 0.00 0.98; H2 0.13 1.03 1.35; C3 0.93 -0.92 1.39; H4 1.83 -0.55 1.90; C5 0.80 -2.40 1.30; H6 1.72 -2.89 1.64; H7 -0.03 -2.73 1.95; Mo(s) 1.06 0.98 -1.17; Si(s) -1.60 -0.50 0.13; Si(s) 0.27 -3.07 -0.46"}, "run_times": ["a search for a fragment's poses with the learned potential PET-MAD (67 atoms): 431 s on 16 vCPUs (Intel Xeon).", "relaxations with a learned potential, and not DFT (67 atoms): 16 s on one shared H100.", "rev-vdW-DF2 relaxation of a slab, 6 runs (60 to 67 atoms): 35 to 91 s each on 16 vCPUs (AMD EPYC, Intel Xeon).", "rev-vdW-DF2 single point on a slab, with a search for lower electronic states, 3 runs (60 to 67 atoms): 17 to 243 s each on 16 vCPUs (AMD EPYC, Intel Xeon).", "r²SCAN+rVV10 single point on a slab, with a search for lower electronic states, 2 runs (60 to 67 atoms): 61 to 134 s each on 16 vCPUs (AMD EPYC, Intel Xeon).", "optB88-vdW single point on a slab, with a search for lower electronic states, 2 runs (60 to 67 atoms): 100 to 101 s each on 16 vCPUs (Intel Xeon).", "RPBE single point on a slab, with a search for lower electronic states, 2 runs (60 to 67 atoms): 25 to 34 s each on 16 vCPUs (AMD EPYC, Intel Xeon).", "rev-vdW-DF2 force constants of an adsorbate by finite differences in the DFT code, 2 runs (67 atoms): 230 to 299 s each on 16 vCPUs (Intel Xeon)."]}